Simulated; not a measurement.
{"formula": "LiTaO3", "space_group": "R3c", "property": "point defect", "of": {"defect": "F on O's site"}, "method": {"name": "r²SCAN supercell at one k-point, searched from several starting structures in PBEsol, corrected for its size, and set against HSE06's band edges, with the energies of the states that are stable or nearly so from a larger supercell of 190 atoms", "program": "VASP 6.6.1, with our DFT code for the band edges and the permittivity, and pydefect 0.10.1 for the correction", "known_error": "Twenty donors' levels were 0.15 eV from measured ones on average, but the seven deeper than 0.1 eV were 0.4 off and the worst 1.4; formation energies were 0.5 eV off for Schottky and Frenkel pairs, nearly all in halides, and a like calculation of neutral oxygen vacancies was 0.8 eV off; those tests had no larger supercell."}, "notes": ["Charges from +1 to −1 were calculated, in a supercell of 80 atoms whose images lie 10.3 Å apart. There, at one mean-value k-point, away from Γ, VASP relaxed twelve defect structures with PBEsol, and then, with r²SCAN, the best at each charge that the defect held. A relaxation stops, often at its first step in the second functional, once it is predicted to gain under 4 meV more in the first or 8 meV in the second, and that gain is counted. One that runs out of steps may have up to 50 meV left. The size correction (after Kumagai and Oba) uses a static permittivity of 33 to 39 by axis.", "Only the nearest neighbours are listed, so longer bonds may be left out. In such a compound of Ta, HSE06's gap may be too wide as well as too narrow, and the levels' depths err with it. The edges' error also passes into the formation energies of charged states, and of those with a shallow or localised carrier.", "The remaining notes are on the crystal's structure and ground state.", "In a wide-gap oxide of Ti, V, Nb, Ta, Mo or W, the gap in r²SCAN is typically 0 to 15% below the measured edge of absorption, by our tests.", "With spin–orbit coupling a gap in r²SCAN is usually too narrow, so it needn't be nearer the real one than the gap without."], "caution": "Some of these results are doubtful; see the notes after them.", "values": {"host_band_gap_eV": 5.38, "stable_charges": [1], "further_charges_may_be_stable": true, "transition_levels": [], "formation_energy_with_fermi_level_at_valence_band_top_eV": {"+1": -3.81}, "formation_energy_with_fermi_level_in_mid_gap_eV": -1.12, "growth_for_these_energies": {"favours_the_defect": "most", "chemical_potentials_from_elements_at_0_K_eV": {"F": -4.58, "O": -4.19}, "in_equilibrium_with": ["solid LiTa₃O₈ from the Materials Project", "solid LiF from the Materials Project", "solid LiTa₄O₈ (structure by analogy)"]}}, "structure": {"cell": {"a": 5.136, "c": 13.8}, "sites": [["Li", "6a", 0, 0, 0], ["Ta", "6a", 0, 0, 0.2168], ["O", "18b", 0.0471, 0.3437, 0.2856]], "relaxed_in": "r²SCAN", "starting_structure": "a measured one from the Crystallography Open Database"}, "ground_state": {"method": "r²SCAN", "program": "our DFT code", "energy_above_hull_meV_per_atom": 0, "magnetic_order": "none"}, "notes_on_the_results": {"notes": ["Aligned by the mean electrostatic potential, HSE06's valence-band top lies 0.73 eV below r²SCAN's, and its conduction-band bottom 0.31 eV above r²SCAN's, whose gap is 4.35 eV with the supercell's settings. These values leave out spin–orbit coupling, which narrows the ground state's gap by 0.13 eV. Unless it is said below, a deep level stays put while those edges move, so its depth changes by that edge's shift.", "With r²SCAN, VASP also relaxed the states that are stable or nearly so in a larger supercell, of 190 atoms whose images lie 13.7 Å apart, and corrected them likewise. That changed their energies by −0.03 eV at +1 and −0.15 eV at 0 with the electron trapped. The results include those changes, while the structures, the relaxation that follows a capture and any other state's energy are the first cell's. Counting from the valence-band top, the first cell alone gave (+1/0) at 5.20 eV. Not all of that is settled. A still larger cell might move (+1/0) by up to as much again, either way.", "It isn't known whether the defect can turn negative.", "At a charge of +1, it has 2 Li at 2.07 to 2.40 Å and 2 Ta at 2.12 to 2.22 Å, where O had 2 Ta at 1.91 to 2.07 Å and 2 Li at 2.04 to 2.27 Å. At a charge of 0 the defect has the localised electron. 58% of its orbital is on one Ta, with 13% in all on two more Ta nearby. The first Ta's 5 bonds to O, of 1.85 to 2.05 Å, change by between −0.02 and +0.11 Å, and its bond to F, of 2.22 Å, hardly changes.", "The following capture's numbers are only for information, and aren't settled, since the energy of one of its two charges isn't. At a charge of 0 the defect can capture a hole from the valence-band top, which frees 5.09 eV. The atoms then move, by 1.8 amu^½ Å in mass-weighted distance, and give 0.99 eV to phonons, so the emission peaks at 4.10 eV. Of that relaxation, 0.38 eV is the correction for the cell's size, mostly for the ions' polarisation beyond it. The motion and its forces are only those within the cell. By the forces that set off that motion, the phonons' mean energy is 89 meV, and so the Huang–Rhys factor is 11. That makes the band 0.70 eV wide at half its height in the cold, and 0.72 eV at 300 K. The two states' parabolas cross 4.3 eV up, which is the classical barrier to capture without light. Any error in HSE06's gap passes into these energies.", "An electron traps itself beside it by 0.29 eV, and in the perfect crystal by perhaps 0.17 eV, so the defect hardly binds it, and the energy and levels at a charge of 0 aren't counted.", "These numbers aren't settled, and are only for information. With the Fermi level at the valence-band top, the formation energy came out at 1.28 eV at a charge of 0. A localised carrier's energy is from an orbital of the distorted cell without it, and moves with its band edge from r²SCAN to HSE06. Counted from the valence-band top, the runs put the level (+1/0) at 5.09 eV.", "F₂ and O₂ are taken as no richer than at 1000 K and 1 bar, and all else is at 0 K. With the Fermi level less than 3.81 eV above the valence-band top its energy is below zero, so it would form until it had pushed the Fermi level back.", "The remaining notes are on the crystal's structure and ground state.", "Learned potentials relaxed some other structures of this formula and put them higher, and DFT didn't calculate them, so one may still be lower."]}, "run_times": {"this_property": ["Our DFT code, r²SCAN single point (10 atoms, 108 k-points): 4 s on 4 vCPUs (Intel Xeon 6975P-C).", "Our DFT code, HSE06 single point with band energies (10 atoms, 4×4×4 k-mesh, bands at 3 k-points): 14 s on 16 vCPUs (Intel Xeon).", "Our DFT code, r²SCAN single point with band energies (10 atoms, 6×6×6 k-mesh, bands at 4 k-points): 6 s on 4 vCPUs (AMD EPYC 9R45).", "Our DFT code, r²SCAN DFPT Γ-point phonons, permittivity and Born charges with their ground state (10 atoms, 108 k-points, 108-point k-mesh for the density and further k-points of its own for the field's response): 42 s on 4 vCPUs (Intel Xeon Platinum 8259CL).", "pydefect, finite-size charge corrections, 17 runs: 2 to 5 s each on 4 vCPUs, summing to 38 s.", "Its runs, timed or not, include those on the perfect crystal, and any on an element, but not those behind its hull of competing phases."]}}